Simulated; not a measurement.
{"formula": "CsCrV2O7", "space_group": "P2/c", "property": "Bader charges", "method": {"name": "r²SCAN+U (U = 1 eV on Cr and 1 eV on V), with Bader's analysis of the density", "program": "our DFT code", "known_error": "In our tests on over 100 crystals, our DFT code's and VASP's mean charges of an element differed by 0.01 e in the median, and by about 0.3 e at most, in perchlorates, where our DFT code's match a calculation with all the electrons."}, "notes": ["Sites are numbered by element in the order of the structure's list, and are given only where an element's atoms differ by 0.05 e or more.", "A Bader charge is not an oxidation state: in a salt it's usually smaller, and in an alloy it also counts how the atoms share the space.", "Our own script averages the atoms' charges, and gives any maximum of the density on a bond between two like atoms of a non-metal or metalloid to those atoms.", "The remaining notes are on the crystal's structure and ground state.", "In our tests on oxides, the gap in r²SCAN with a U missed measured ones by 0.5 eV on average, and was about as often too wide as too narrow.", "r²SCAN+U can choose the wrong magnetic order, or give one to a crystal that really has none."], "caution": "The crystal's structure or ground state is in some doubt; see the notes after the results.", "structure": {"cell": {"a": 8.85, "b": 4.892, "c": 6.888, "beta": 100.51}, "sites": [["Cs", "2e", 0, 0.3826, 0.25], ["Cr", "2b", 0.5, 0.5, 0], ["V", "4g", 0.3402, 0.0044, 0.1257], ["O", "2f", 0.5, 0.7145, 0.25], ["O", "4g", 0.172, 0.1192, 0.6258], ["O", "4g", 0.3083, 0.3208, 0.0244], ["O", "4g", 0.3951, 0.1588, 0.3897]], "relaxed_in": "r²SCAN+U (U = 1 eV on Cr and 1 eV on V)", "starting_structure": "a calculated one from the Materials Project"}, "values": {"mean_charges_e": {"Cs": 0.91, "Cr": 1.91, "V": 2.29, "O": -1.06}, "charges_of_unlike_sites_e": {"O1": -1.23, "O2": -0.88, "O3": -1.0, "O4": -1.21}, "mean_basin_volumes_Å3": {"Cs": 31.6, "Cr": 7.7, "V": 6.6, "O": 13.4}}, "ground_state": {"method": "r²SCAN+U", "program": "our DFT code", "energy_above_hull_meV_per_atom": 14, "magnetic_order": "ferromagnetic", "kind_of_order_is_decided_in_this_method": false}, "notes_on_the_results": {"notes": ["The remaining notes are on the crystal's structure and ground state.", "The magnetic order is undecided, since the lowest states are too close to rank with confidence."]}, "run_times": {"this_property": ["Our DFT code, r²SCAN+U single point with Bader charges (22 atoms, 192 k-points, spin-polarised): 74 s on 16 vCPUs (AMD EPYC)."]}}